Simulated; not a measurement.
{"formula": "SrCu4S3", "space_group": "Cmcm", "property": "refractive index and optical absorption", "method": {"name": "r²SCAN by independent particles, moved to HSE06's gap, without excitons, local fields, phonons or spin–orbit coupling", "program": "dft", "known_error": "In our tests on 54 crystals with direct gaps over 1.2 eV, it missed the refractive index measured below the gap by 3% on average, while Abbe numbers were about a quarter too high, and absorption near the edge was often only half the measured."}, "notes": ["The onsets share the error of HSE06's gap. In our tests on 80 compounds of Cu or Ag, HSE06 missed the measured gap by 0.35 eV on average, and was usually too narrow.", "Coordinates of k are in the reciprocal axes of the conventional cell.", "The remaining notes are on the crystal's structure and ground state.", "r²SCAN puts Cu's and Ag's filled d levels too high, so such a compound's gap is typically 0.6 to 1.1 eV too narrow, and can close."], "caution": "Some of these results are doubtful; see the notes after them.", "structure": {"cell": {"a": 3.881, "b": 14.119, "c": 9.963}, "sites": [["Sr", "4c", 0, 0.2443, 0.25], ["Cu", "8f", 0, 0.0018, 0.6263], ["Cu", "8f", 0, 0.4055, 0.5168], ["S", "4c", 0, 0.5666, 0.25], ["S", "8f", 0, 0.1549, 0.5595]], "relaxed_in": "r²SCAN", "starting_structure": "a guess, made by putting other elements into another crystal's structure, and relaxing or resizing it with learned potentials"}, "values": {"refractive_index_at_long_wavelengths": 2.9, "electronic_permittivity": 8.41, "refractive_index_at_589_nm": 3.12, "refractive_index_at_589_nm_by_polarisation": {"along a": 3.23, "along b": 3.17, "along c": 3.01}, "birefringence_at_long_wavelengths": 0.249, "birefringence_at_589_nm": 0.219, "abbe_number": null, "onset_of_direct_absorption_at_1_per_μm_eV": 1.38, "onset_above_band_gap_eV": 0.49, "onset_of_direct_absorption_at_10_per_μm_eV": 2.69, "direct_absorption_at_589_nm_per_μm": 6.5, "efficiency_of_an_ideal_solar_cell_0.5_μm_thick_by_direct_absorption_percent": 18.8}, "ground_state": {"method": "r²SCAN", "program": "dft", "energy_above_hull_meV_per_atom": 32, "magnetic_order": "none"}, "notes_on_the_results": {"notes": ["Every transition is moved up by 0.75 eV, which makes the least direct gap 1.23 eV, as in HSE06. The band gap in HSE06 is 0.89 eV, and without phonons nothing is absorbed between the two.", "The transition across r²SCAN's least direct gap, at a point near k = (0, 0.89, 0), is weak: its Kane energy 2|p|²/m is 0.06 eV, as a mean over polarisations (0.19 along a, 0.00 along b and 0.00 along c). The first transition at that point whose mean Kane energy is 1 eV or more lies 1.48 eV higher.", "Some polarisation reaches 1 per μm at 1.30 eV, and at 1.82 eV all of them do, a spread of 0.52 eV. By axis, it is first reached at 1.30 eV along a, 1.82 eV along b and 1.38 eV along c.", "Up to 8 eV, the mean ε₂, smoothed, has peaks of 9.9 at 3.3 eV and 8.3 at 5.2 eV.", "Light of 589 nm lies above the direct gap, so the index there is the real part of a complex one, which we haven't tested and which can change fast with the wavelength. The mean index rises by 0.1693 from 656 to 486 nm, for an Abbe number of 12.5, which doesn't count, since the crystal absorbs at or near those wavelengths.", "Sunlight (AM1.5G) offers 52.1 mA/cm² above the band gap of 0.89 eV, of which a film 500 nm thick on a mirror, with no reflection at its front, absorbs 34.3 by direct transitions. With only the radiative loss of a perfect absorber with that gap, a film's efficiency would be 18.8%. With so indirect a gap a real film also absorbs with a phonon's help, as silicon does, and could be far more efficient. That is as uncertain as the absorption near the edge.", "The shift exceeds the gap that it corrects, so the strength of the absorption near the edge is uncertain."]}, "run_times": {"this_property": ["HSE06 single point with band energies (16 atoms, 81 k-points, bands at 4 k-points): 49 s on 16 vCPUs (AMD EPYC).", "HSE06 single point (16 atoms, 81 k-points): 2.4 min on 16 vCPUs (AMD EPYC).", "r²SCAN single point with independent-particle optics, 2 runs (16 atoms, 120 k-points): 44 s (1 k-point for the optics, 30 empty bands) and 18 min (66 empty bands) on 4 vCPUs (AMD EPYC).", "Together these used 2.1 vCPU-hours."]}}